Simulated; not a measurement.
{"series": "The ions of PMe₃₋ₙ(NHMe)ₙ, in the gas", "what_changes": "the number of Me ligands that NHMe replaces, n", "about": "These values are gathered from the members' own records, and the series may have further members that aren't given here. A pair of members is compared in the methods that have both. The methods disagree on it if two put it in opposite orders, each by more than any stated margin, and it's otherwise too close to tell if one is within that margin. Signs are counted likewise. A percentage is null where the mean size is within the margin. Agreement between methods doesn't show that they're right.", "quantities": [{"quantity": "the vertical ionisation energy, in eV", "methods_and_checks": ["Single points in PySCF, in a triple-zeta basis with diffuse functions (quadruple zeta for CCSD(T)), on ωB97X-D3(BJ) structures, with a shared spin–orbit shift and, unless the value is vertical, zero-point energy. A member may never have been made. The check that follows covers only the members that are marked as within it. On 58 measured vertical ionisation energies of main-group molecules (all closed-shell, and mostly halides, hydrides and organics), ωB97M-V is off by a mean of 0.14 eV (1.3%), which passes the limit of 3% that was set beforehand, as do its trends."], "members": [{"member": "PMe3", "note": "It's within the check.", "ωB97M-V": 8.52, "PBE0-D3(BJ)": 8.36, "r²SCAN-D4": 8.29, "B2GP-PLYP-D3(BJ)": 8.45, "CCSD(T)": 8.59}, {"member": "PMe2(NHMe)", "ωB97M-V": 8.55, "PBE0-D3(BJ)": 8.36, "r²SCAN-D4": 8.26, "B2GP-PLYP-D3(BJ)": 8.45, "CCSD(T)": 8.6}, {"member": "P(NHMe)3", "ωB97M-V": 7.92, "PBE0-D3(BJ)": 7.7, "r²SCAN-D4": 7.55, "B2GP-PLYP-D3(BJ)": 7.87, "CCSD(T)": 7.99}], "agreement": {"margin": 0.05, "all methods": {"on_each_member's_sign": {"agree": 3, "disagree": 0}, "on_each_pair's_order": {"agree": 2, "disagree": 0, "too_close_to_tell": 1}}, "PBE0-D3(BJ) against ωB97M-V": {"on_each_member's_sign": {"agree": 3, "disagree": 0}, "on_each_pair's_order": {"agree": 2, "disagree": 0, "too_close_to_tell": 1}, "mean_difference": -0.19, "mean_absolute_difference_as_percent_of_the_mean_size": 2.3, "mean_absolute_difference_in_changes_between_members_as_percent_of_their_mean_size": 9.5}, "r²SCAN-D4 against ωB97M-V": {"on_each_member's_sign": {"agree": 3, "disagree": 0}, "on_each_pair's_order": {"agree": 2, "disagree": 0, "too_close_to_tell": 1}, "mean_difference": -0.297, "mean_absolute_difference_as_percent_of_the_mean_size": 3.6, "mean_absolute_difference_in_changes_between_members_as_percent_of_their_mean_size": 22.2}, "B2GP-PLYP-D3(BJ) against ωB97M-V": {"on_each_member's_sign": {"agree": 3, "disagree": 0}, "on_each_pair's_order": {"agree": 2, "disagree": 0, "too_close_to_tell": 1}, "mean_difference": -0.0733, "mean_absolute_difference_as_percent_of_the_mean_size": 0.9, "mean_absolute_difference_in_changes_between_members_as_percent_of_their_mean_size": 7.9}, "CCSD(T) against ωB97M-V": {"on_each_member's_sign": {"agree": 3, "disagree": 0}, "on_each_pair's_order": {"agree": 2, "disagree": 0, "too_close_to_tell": 1}, "mean_difference": 0.0633, "mean_absolute_difference_as_percent_of_the_mean_size": 0.8, "mean_absolute_difference_in_changes_between_members_as_percent_of_their_mean_size": 3.2}}}, {"quantity": "the adiabatic ionisation energy, in eV", "methods_and_checks": ["Single points in PySCF, in a triple-zeta basis with diffuse functions (quadruple zeta for CCSD(T)), on ωB97X-D3(BJ) structures, with a shared spin–orbit shift and, unless the value is vertical, zero-point energy. A member may never have been made. Each ion has the lowest form that any start reached. Other isomers weren't searched for, and may lie lower. The check that follows covers only the members that are marked as within it. On 34 measured adiabatic ionisation energies of main-group molecules (mostly small hydrides, halides and alkyls, and none of Ga, In, Sn or Zn), ωB97M-V is off by a mean of 0.16 eV (1.6%), which passes the limit of 3% that was set beforehand, as do its trends."], "members": [{"member": "PMe3", "ωB97M-V": 7.79, "PBE0-D3(BJ)": 7.58, "r²SCAN-D4": 7.51, "B2GP-PLYP-D3(BJ)": 7.68, "CCSD(T)": 7.85}, {"member": "PMe2(NHMe)", "ωB97M-V": 7.34, "PBE0-D3(BJ)": 7.12, "r²SCAN-D4": 7.04, "B2GP-PLYP-D3(BJ)": 7.22, "CCSD(T)": 7.38}, {"member": "P(NHMe)3", "ωB97M-V": 7.12, "PBE0-D3(BJ)": 6.88, "r²SCAN-D4": 6.79, "B2GP-PLYP-D3(BJ)": 6.98, "CCSD(T)": 7.15}], "agreement": {"margin": 0.05, "all methods": {"on_each_member's_sign": {"agree": 3, "disagree": 0}, "on_each_pair's_order": {"agree": 3, "disagree": 0}}, "PBE0-D3(BJ) against ωB97M-V": {"on_each_member's_sign": {"agree": 3, "disagree": 0}, "on_each_pair's_order": {"agree": 3, "disagree": 0}, "mean_difference": -0.223, "mean_absolute_difference_as_percent_of_the_mean_size": 3.0, "mean_absolute_difference_in_changes_between_members_as_percent_of_their_mean_size": 4.5}, "r²SCAN-D4 against ωB97M-V": {"on_each_member's_sign": {"agree": 3, "disagree": 0}, "on_each_pair's_order": {"agree": 3, "disagree": 0}, "mean_difference": -0.303, "mean_absolute_difference_as_percent_of_the_mean_size": 4.1, "mean_absolute_difference_in_changes_between_members_as_percent_of_their_mean_size": 7.5}, "B2GP-PLYP-D3(BJ) against ωB97M-V": {"on_each_member's_sign": {"agree": 3, "disagree": 0}, "on_each_pair's_order": {"agree": 3, "disagree": 0}, "mean_difference": -0.123, "mean_absolute_difference_as_percent_of_the_mean_size": 1.7, "mean_absolute_difference_in_changes_between_members_as_percent_of_their_mean_size": 4.5}, "CCSD(T) against ωB97M-V": {"on_each_member's_sign": {"agree": 3, "disagree": 0}, "on_each_pair's_order": {"agree": 3, "disagree": 0}, "mean_difference": 0.0433, "mean_absolute_difference_as_percent_of_the_mean_size": 0.6, "mean_absolute_difference_in_changes_between_members_as_percent_of_their_mean_size": 4.5}}}, {"quantity": "the peak of the total cross section for ionisation by electrons, in Å²", "methods_and_checks": ["The binary-encounter-Bethe (BEB) model, on PySCF's Hartree–Fock orbitals with its threshold moved to DFT's ionisation energy, or on G₀W₀'s levels from ωB97X-D3(BJ). Both have core potentials beyond Ne. On 13 measured peak cross sections of main-group molecules (etchants, CO2 and halides of Si, Ga, Ge and Sn), BEB on Hartree–Fock's levels is off by a mean of 1.54 Å² (20.6%), and it misses the limits that were set beforehand (20% in values, 50% in their differences, and 85% of those with the right sign). On those 13, BEB on G₀W₀'s levels is off by 22.7%, and misses the limits too. On 7 more (alcohols, oxides of nitrogen and C2H2), which are too few to judge, the two are off by 12.5% and 20.6%, or 16.1% and 19.5% with a rough value for SiMe4."], "members": [{"member": "PMe3", "BEB on Hartree–Fock's levels": 12.6, "BEB on G₀W₀'s levels": 13.8}, {"member": "PMe2(NHMe)", "BEB on Hartree–Fock's levels": 14.5, "BEB on G₀W₀'s levels": 16.2}, {"member": "P(NHMe)3", "BEB on Hartree–Fock's levels": 18.7, "BEB on G₀W₀'s levels": 21.1}], "agreement": {"BEB on G₀W₀'s levels against BEB on Hartree–Fock's levels": {"on_each_member's_sign": {"agree": 3, "disagree": 0}, "on_each_pair's_order": {"agree": 3, "disagree": 0}, "mean_difference": 1.77, "mean_absolute_difference_as_percent_of_the_mean_size": 11.6, "mean_absolute_difference_in_changes_between_members_as_percent_of_their_mean_size": 19.7}}}, {"quantity": "the mean static electronic polarisability, in Å³", "methods_and_checks": ["ωB97M-V without its VV10 term, in PySCF, with all electrons in x2c-TZVPPall and diffuse functions. The polarisability is the electronic part alone, from the dipole in small static fields. The check that follows covers only the members that are marked as within it. On 16 measured polarisabilities (of hydrides, halides, three metallocenes and OsO4), ωB97M-V is off by a mean of 0.31 Å³ (3.6%), which passes the limit of 6% that was set beforehand, as do its trends."], "members": [{"member": "PMe3", "ωB97M-V": 10.2}, {"member": "PMe2(NHMe)", "ωB97M-V": 11.2}, {"member": "P(NHMe)3", "ωB97M-V": 13.8}]}]}